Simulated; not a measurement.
{"formula": "Pb0.891Mg0.109S", "space_group": "Fm-3m", "property": "random alloy", "of": {"alloy": "Pb1-xMgxS", "x": 0.109}, "method": {"name": "r²SCAN+rVV10 on a special quasirandom cell of 110 atoms, at 0 K and without the entropy of mixing; the gap is HSE06's without spin–orbit coupling, self-consistent on one k-point, plus what a dense mesh adds in the end members, and with degenerate band edges averaged", "program": "The DFT code, and icet 4.0 for the arrangement", "known_error": "In our tests on 56 compounds of Tl, Pb or Bi, HSE06 without spin–orbit coupling missed the measured gap by 0.5 eV on average, and was usually too wide; in 15 alloys, mostly of tetrahedral semiconductors, its bowing was 0.2 eV off on average."}, "notes": ["The distances are means over each shared site's 6 nearest atoms.", "The formation energy is relative to hcp Mg, fcc Pb and orthorhombic S₈."], "values": {"band_gap_eV": 1.2, "band_gap_with_spin_orbit_eV": null, "gap_type": "direct", "valence_top_at": "L", "conduction_bottom_at": "L", "bowing_at_this_x_eV": 2.06, "end_members_gaps_in_this_structure_eV": {"PbS": 0.8, "MgS": 3.82}, "mixing_energy_meV_per_atom": 25.3, "interaction_parameter_eV_per_shared_site": 0.521, "formation_energy_eV_per_atom": -0.758, "density_g_per_cm3": 7.17, "volume_Å3_per_atom": 25.39, "volume_above_vegards_law_percent": 1.0, "mean_nearest_neighbour_distances_Å": {"Pb–S": 2.97, "Mg–S": 2.73}}, "structure": {"cell": {"a": 5.878}, "sites": [[{"Pb": 0.891, "Mg": 0.109}, "4a", 0, 0, 0], ["S", "4b", 0.5, 0.5, 0.5]], "relaxed_in": "r²SCAN+rVV10", "starting_structure": "one between the relaxed PbS and MgS, both begun in the structure of PbS, which is a measured one from the Crystallography Open Database"}, "ground_state": {"method": "r²SCAN+rVV10", "program": "dft", "energy_above_hull_meV_per_atom": 25}, "notes_on_the_results": {"notes": ["The gap with spin–orbit coupling has no value, since the coupling may have inverted r²SCAN+rVV10's bands, whose gap is 0.96 eV without it. Taken as it stands, the coupling's change of −0.44 eV would give 0.76 eV.", "The bowing is of the gap at L, which is 0.80 eV in PbS and 6.24 in MgS.", "The structure is the supercell's average, in PbS's symmetry, and the atoms lie up to 0.40 Å from its sites. A learned potential took the relaxation's first steps, and DFT finished it."]}, "run_times": {"this_property": ["r²SCAN+rVV10 single point, 3 runs (2 atoms): from 3 s (6×6×6 k-mesh) to 8 s (440 k-points) on 4 vCPUs, summing to 16 s.", "r²SCAN+rVV10 relaxation, 2 runs (2 atoms): 5 s (7×7×7 k-mesh, 5 steps) and 5 s (9×9×9 k-mesh, 4 steps) on 4 vCPUs (Intel Xeon 6975P-C).", "r²SCAN+rVV10 single point with band energies, 3 runs (2 atoms): from 3 s (432 k-points, bands at 12 k-points) to 9 s (432 k-points, bands at 97 k-points) on 4 vCPUs, summing to 18 s.", "r²SCAN+rVV10+SOC single point with band energies, 3 runs (2 atoms): from 3 s (6×6×6 k-mesh, bands at 7 k-points) to 7 s (55 k-points, bands at 3 k-points) on 4 vCPUs, summing to 16 s.", "The learned potential PET-MAD, first guess at the structure, which DFT may not use (2 atoms): 11 s on 4 vCPUs (AMD EPYC).", "r²SCAN+rVV10 single point, 4 runs (2 atoms): from 5 s (10×10×10 k-mesh) to 10 s (440 k-points) on 4 vCPUs (Intel Xeon), summing to 27 s.", "r²SCAN+rVV10 relaxation, 3 runs (2 atoms): from 4 s (6×6×6 k-mesh, 2 steps) to 9 s (5×5×5 k-mesh, 5 steps) on 4 vCPUs (Intel Xeon), summing to 22 s.", "r²SCAN+rVV10 relaxation (110 atoms, 2×2×2 k-mesh, 7 steps): 5.1 min on 16 vCPUs (Intel Xeon).", "r²SCAN+rVV10 single point with band energies, 4 runs (2 atoms): from 6 s (6×6×6 k-mesh, bands at 18 k-points) to 7 s (6×6×6 k-mesh, bands at 68 k-points) on 4 vCPUs (Intel Xeon), summing to 25 s.", "r²SCAN+rVV10 single point with band energies (110 atoms, 1 k-point, bands at 4 k-points): 60 s on 16 vCPUs (Intel Xeon).", "The learned potential PET-MAD, relaxations of the shaken end members, with the choice of their supercell (110 atoms): 52 s on 4 vCPUs (AMD EPYC).", "HSE06 single point with band energies, 2 runs (2 atoms, bands at 3 k-points): 7 s (55 k-points) and 9 s (7×7×7 k-mesh) on 16 vCPUs (AMD EPYC).", "HSE06 single point with band energies, 2 runs (2 atoms, bands at 3 k-points): 8 s (55 k-points) and 11 s (5×5×5 k-mesh) on 16 vCPUs (Intel Xeon).", "icet and the learned potential PET-MAD, search for a special quasirandom structure, and its relaxation to start DFT from (110 atoms): 50 s on 4 vCPUs (AMD EPYC).", "r²SCAN+rVV10+SOC single point with band energies (2 atoms, 55 k-points, bands at 3 k-points): 9 s on 4 vCPUs (Intel Xeon).", "r²SCAN+rVV10+SOC single point with band energies (110 atoms, 1 k-point, bands at 1 k-point): 5.5 min on 16 vCPUs (Intel Xeon).", "HSE06 single point with unfolded bands (110 atoms, 1 k-point, bands at 1 k-point): 26 min on 32 vCPUs (Intel Xeon).", "Together these used 18 vCPU-hours.", "Of these, the runs added for a random alloy's supercell (methods run: r²SCAN+rVV10, a learned potential, HSE06, r²SCAN+rVV10+SOC) used 18 vCPU-hours.", "A calculation may also rest on runs that weren't added for it.", "Its runs, timed or not, include those on its pure end members."]}}